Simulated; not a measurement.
{"formula": "Sc3NiIr2", "space_group": "P4/mmm", "property": "Mössbauer parameters", "of": {"nucleus": "193Ir"}, "method": {"name": "r²SCAN", "program": "dft", "known_error": "These runs use's own PAW data, which differ from the ground state's."}, "notes": ["Spin–orbit coupling is left out, which can move the gradients at and beside Ir. In our tests it moved some heavy elements' by next to nothing, and Bi's in Bi₂Se₃ by over half."], "caution": "The crystal's structure or ground state is in some doubt; see the notes after the results.", "values": {"sites": {"Ir": {"isomer_shift_mm_per_s": 1.31, "quadrupole_splitting_mm_per_s": 1.31, "Vzz_1e21_V_per_m2": 8.49, "asymmetry": 0, "Vzz_axis": "along c"}}}, "structure": {"cell": {"a": 3.162, "c": 9.773}, "sites": [["Sc", "1a", 0, 0, 0], ["Sc", "2g", 0, 0, 0.3372], ["Ni", "1d", 0.5, 0.5, 0.5], ["Ir", "2h", 0.5, 0.5, 0.1705]], "relaxed_in": "r²SCAN", "starting_structure": "a calculated one from the Alexandria database"}, "ground_state": {"method": "r²SCAN", "program": "dft", "energy_above_hull_meV_per_atom": 20, "magnetic_order": "none"}, "notes_on_the_results": {"notes": ["The parameters are for atoms at rest. Velocities are for the γ ray of 73 keV. The splitting has the sign of eQVzz, for the ground level's tabulated quadrupole moment Q of +751 mb (Stone, IAEA, INDC(NDS)-0833, 2021).", "By Löwdin's projections in the DFT code, Ir's d orbitals hold 8.13 electrons, and dxy + dx²−y² − (dxz + dyz)/2 − dz² is −0.06, with z along the axis of Vzz. These counts move charge from anions to cations, so they compare only between sites with like neighbours, and to about 0.03 electron. A positive imbalance makes Vzz more positive, but uneven p orbitals, which aren't counted, often outweigh it.", "The isomer shift is against Ir metal, from the density at the nucleus by a straight line that is fitted to the measured shifts of 7 sites. So few sites make the known error itself unsure, and five of them are complex ions, which we calculated in salts of our own choice.", "The remaining notes are on the crystal's structure and ground state.", "Another structure of this formula, one built by analogy with a form of Sc₃NiPt₂, in space group P-3m1, lies 18 meV per atom below the crystal."]}, "run_times": {"this_property": ["r²SCAN single point with electric field gradients (6 atoms, 3,888 k-points): 90 s on 4 vCPUs (Intel Xeon).", "r²SCAN single point with electric field gradients on a coarser k-mesh as a check (6 atoms, 1,960 k-points): 26 s on 4 vCPUs (Intel Xeon).", "r²SCAN single point (6 atoms, 968 k-points): 24 s on 4 vCPUs (Intel Xeon).", "Together these used 9.3 vCPU-minutes."]}}